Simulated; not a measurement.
{"formula": "RbLiNp2Se4", "space_group": "Cmcm", "property": "relaxed structure and formation energy", "method": {"name": "r²SCAN+rVV10", "program": "dft", "known_error": "On compounds of Pa to Cm in our tests, with or without rVV10, it missed over 50 measured formation enthalpies by 0.07 to 0.08 eV per atom and 147 volumes by 2.2% on average."}, "notes": ["A learned potential took the relaxation's first steps, and DFT finished it. No distortion of lower symmetry was looked for, except any that an order of spins or orbitals brings, so the crystal may be unstable against one.", "The values with spin–orbit coupling rest on a further run, with no atom moved and the spins started along c. All the others leave it out. With Pa to Cm we haven't tested the coupling's effect on the formation energy against measurement, and it can differ much between functionals and between programs.", "The hull is built from a list of measured and predicted phases of these elements, in the same method. Most of those were relaxed by a learned potential and then loosely by DFT, which in a few left the potential's cell as it was.", "In our tests the cohesive energies of Th to Cm missed by up to 1 eV per atom.", "A label such as Se1 counts that element's sites, in the structure's order.", "The formation energy is relative to bcc Rb, bcc Li, α-Np and trigonal Se.", "Our list of phases has no other structure of this formula, so none was compared.", "A partly filled 5f shell has several states in r²SCAN, and a calculation can end in one that is up to 0.1 eV per atom above the lowest, with another gap and another ranking of the magnetic orders.", "The moments on neptunium are the spins alone, without the orbital moment, which opposes the spin and is usually as large or larger. The real moments on neptunium, and their order, may be quite different, or they may vanish.", "Neptunium has no stable isotope, so this crystal is radioactive.", "With spin–orbit coupling a gap in r²SCAN+rVV10 is usually too narrow, so it needn't be nearer the real one than the gap without.", "r²SCAN+rVV10 can choose the wrong magnetic order, or give one to a crystal that really has none."], "values": {"formation_energy_eV_per_atom": -1.753, "energy_above_hull_meV_per_atom": null, "cohesive_energy_eV_per_atom": 4.64, "band_gap_eV": 0.16, "gap_is_direct": true, "least_direct_gap_eV": 0.16, "density_g_per_cm3": 6.46, "volume_Å3_per_atom": 28.34, "magnetic_order": "antiferromagnetic", "kind_of_order_is_decided_in_this_method": null, "net_moment_μB_per_formula_unit": 0.0, "formation_energy_with_spin_orbit_eV_per_atom": -1.701, "band_gap_with_spin_orbit_eV": 0.0, "dimensions_of_bonding": 3, "is_polar": false, "nearest_neighbours_Å": {"Li–Se": 2.49, "Np–Se": 2.92, "Rb–Se": 3.39}, "neighbours": {"Rb": "8 Se (2 at 3.39, 4 at 3.51 and 2 at 4.01 Å) and 3 Li (2 at 3.88 and 1 at 3.93 Å) [1 more Se at 4.54 Å]", "Li": "4 Se (2 at 2.49 and 2 at 2.51 Å) [LiSe₄ tetrahedron, angles 107 to 117°]", "Np": "6 Se (1 at 2.92, 3 at 2.93 and 2 at 3.00 Å) [NpSe₆ octahedron, angles 84 to 96°]", "Se1": "4 Np at 3.00 Å and 2 Rb at 4.01 Å", "Se2": "2 Li at 2.51 Å (117° apart), 2 Np at 2.93 Å and 2 Rb at 3.39 Å", "Se3": "1 Li at 2.49 Å, 3 Np (1 at 2.92 and 2 at 2.93 Å) and 2 Rb at 3.51 Å"}, "shortest_distances_of_other_pairs_Å": {"Li–Np": 3.56}, "lowest_mixture_of_other_formulas": null, "energy_above_that_mixture_meV_per_atom": null}, "structure": {"cell": {"a": 4.284, "b": 14.325, "c": 14.781}, "sites": [["Rb", "4c", 0, 0.1079, 0.25], ["Li", "4c", 0, 0.8338, 0.25], ["Np", "8f", 0, 0.3668, 0.0602], ["Se", "4a", 0, 0, 0], ["Se", "4c", 0, 0.4247, 0.25], ["Se", "8f", 0, 0.263, 0.6099]], "relaxed_in": "r²SCAN+rVV10", "before_relaxation": {"source": "a calculated one from the Alexandria database", "space_group": "Cmcm", "cell": {"a": 4.257, "b": 14.191, "c": 14.677}, "sites": [["Rb", "4c", 0, 0.1084, 0.25], ["Li", "4c", 0, 0.8331, 0.25], ["Np", "8f", 0, 0.3685, 0.059], ["Se", "4a", 0, 0, 0], ["Se", "4c", 0, 0.4229, 0.25], ["Se", "8f", 0, 0.261, 0.6063]]}}, "notes_on_the_results": {"notes": ["Through its 4 Se, Li shares edges with 4 Np, and corners with 2 Li (Li–Se–Li 117°) and 2 Np. Through its 6 Se, Np shares edges with 2 Li and 5 Np, and corners with 1 Li and 3 Np (Np–Se–Np 147 to 180°). That count leaves out Rb.", "The band gap is direct, at the zone-boundary point k = (0, 1, 0). The valence bands are as high at the zone-boundary point k = (0, 1, 0.5), to within 0.01 eV. r²SCAN puts the filled 5f levels of neptunium too high and the empty ones too low, so the real gap may be much wider than r²SCAN's. Here k is in the reciprocal axes of the conventional cell.", "With spin–orbit coupling it has no gap, as the valence and conduction bands overlap by at least 0.02 eV.", "A run with spin–orbit coupling can settle in several states, so it was started both afresh and from the saved density of a run without the coupling. The start from the density gives the values with the coupling, since it ended 168 meV per Np atom below the fresh start, which had no gap, or one under 0.05 eV. These starts can't rule out a still lower state. Each run that read the density was on the DFT code, and its time includes a repeat of the run that saved it.", "The runs that ranked the magnetic orders may have filled the f orbitals differently. Another order may be as low or lower, so the one that is given isn't established."]}, "run_times": {"relaxation_and_ground_state": ["The learned potential PET-OMat, first guess at the structure, which DFT may not use (16 atoms): 10 s on 4 vCPUs (AMD EPYC).", "r²SCAN+rVV10 single point (16 atoms, 24 k-points, spin-polarised): 13 min on 4 vCPUs (Intel Xeon).", "r²SCAN+rVV10 single point, 15 runs (spin-polarised): from 39 s to 7.2 min (both of those: 32 atoms, 24 k-points, light settings) on 16 vCPUs, summing to 57 min.", "r²SCAN+rVV10 relaxation, 2 runs (16 atoms, spin-polarised): 2.3 min (48 k-points, 6 steps) and 2.3 min (96 k-points, 4 steps) on 16 vCPUs (AMD EPYC).", "r²SCAN+rVV10 single point with band energies, 4 runs (16 atoms, spin-polarised): from 35 s (24 k-points, bands at 8 k-points) to 8.2 min (96 k-points, bands at 10 k-points) on 16 vCPUs, summing to 24 min.", "r²SCAN+rVV10+SOC single point with band energies (16 atoms, 24 k-points, bands at 8 k-points): 10 min on 16 vCPUs (AMD EPYC).", "r²SCAN+rVV10+SOC single point with band energies (16 atoms, 24 k-points, bands at 8 k-points): 26 min on 4 vCPUs (Intel Xeon).", "Together these used 28 vCPU-hours."]}}